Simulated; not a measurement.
{"formula": "RbAg3Se2", "space_group": "C2/m", "property": "lattice thermal conductivity", "of": {"temperature_K": 600}, "method": {"name": "the phonons' Boltzmann equation by relaxation times, with three-phonon and isotope scattering, and wave-like tunnelling between branches, on forces from r²SCAN", "program": "The DFT code and phono3py 4.13, with our own scripts for the force constants", "known_error": "In our tests near 300 K, some in PBEsol, crystals that were too anharmonic for this method or had imaginary modes came out at 0.3 to 4 times the measured value."}, "notes": ["An element's sites are numbered in the order in which the structure lists them.", "Wavevectors q are in the reciprocal axes of the conventional cell.", "The remaining notes are on the crystal's structure and ground state.", "r²SCAN puts Cu's and Ag's filled d levels too high, so such a compound's gap is typically 0.6 to 1.1 eV too narrow, and can close."], "caution": "Some of these results are doubtful; see the notes after them.", "values": {"conductivity_W_per_m_K": null}, "structure": {"cell": {"a": 16.639, "b": 4.396, "c": 8.995, "beta": 113.53}, "sites": [["Rb", "4i", 0.1351, 0, 0.0476], ["Ag", "4i", 0.0585, 0, 0.406], ["Ag", "4i", 0.3112, 0, 0.561], ["Ag", "4i", 0.4094, 0, 0.3585], ["Se", "4i", 0.1992, 0, 0.6996], ["Se", "4i", 0.4799, 0, 0.7808]], "relaxed_in": "r²SCAN", "starting_structure": "a measured one from the Crystallography Open Database"}, "ground_state": {"method": "r²SCAN", "program": "dft", "energy_above_hull_meV_per_atom": 0, "magnetic_order": "none"}, "notes_on_the_results": {"notes": ["The conductivity isn't settled, since the fitted force constants give imaginary phonons, among them one of 2i cm⁻¹ at q = (13/12, 1/4, −1/3) (in the Brillouin zone of C2/m), with 95% of its kinetic energy on Ag (57% on Ag2 and 36% on Ag1), which may be the fit's error or a real instability.", "With the imaginary modes simply left out, phono3py gives 0.23 W/(m K) at 600 K, as a mean over directions, with principal values from 0.18 to 0.26. That is by relaxation times and tunnelling, and without four-phonon scattering. It may be far off, and counts as no value. In our test in DFT, five real crystals with modes of up to 110i cm⁻¹ came out at 0.3 to 1.9 times their measured conductivities.", "In its harmonic spectrum, by frozen waves, a mode at Γ or on the zone's boundary is too soft, beside the calculation's noise, to be sure of its frequency or that it's real.", "The remaining notes are on the crystal's structure and ground state.", "Learned potentials relaxed some other structures of this formula and put them higher, and DFT didn't calculate them, so one may still be lower."]}, "run_times": {"this_property": ["Drawing of randomly displaced supercells: 1 s on 4 vCPUs (AMD EPYC).", "r²SCAN single point, 122 runs: from 10 s (36 atoms, 18 k-points) to 1.9 min (36 atoms, 4×4×4 k-mesh) on 16 vCPUs, summing to 96 min.", "r²SCAN DFPT permittivity and Born charges with their ground state (12 atoms, 144 k-points, further k-points of its own for the field's response): 3.5 min on 16 vCPUs (Intel Xeon).", "phono3py, harmonic phonons, after a fit of force constants to given forces (12 atoms, 630 q-points): 66 s on 16 vCPUs (AMD EPYC).", "phono3py, phonon Boltzmann transport by relaxation times with three-phonon scattering, after a fit of force constants to given forces (12 atoms, 630 q-points): 2.6 min on 16 vCPUs (AMD EPYC).", "Together these used 28 vCPU-hours."]}}